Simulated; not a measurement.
{"formula": "Ti3Co4In", "space_group": "P4/mmm", "property": "Bader charges", "method": {"name": "r²SCAN, with Bader's analysis of the density", "program": "our DFT code", "known_error": "In our tests on over 100 crystals, our DFT code's and VASP's mean charges of an element differed by 0.01 e in the median, and by about 0.3 e at most, in perchlorates, where our DFT code's match a calculation with all the electrons."}, "notes": ["A Bader charge is not an oxidation state: in a salt it's usually smaller, and in an alloy it also counts how the atoms share the space.", "Our own script averages the atoms' charges, and gives any maximum of the density on a bond between two like atoms of a non-metal or metalloid to those atoms.", "Electrons between the atoms, as in an electride, count as an atom's unless the density has a maximum there.", "The remaining notes are on the crystal's structure and ground state.", "r²SCAN puts the magnetic metals Cr, Fe and Co too low in energy beside many of their compounds, so one that has been made can seem unstable, most of all where that element is among its competing phases.", "r²SCAN can give a metal moments that are too large, or that the real one lacks, and can choose the wrong order."], "structure": {"cell": {"a": 4.245, "c": 6.069}, "sites": [["Ti", "1a", 0, 0, 0], ["Ti", "1b", 0, 0, 0.5], ["Ti", "1c", 0.5, 0.5, 0], ["Co", "4i", 0, 0.5, 0.2331], ["In", "1d", 0.5, 0.5, 0.5]], "relaxed_in": "r²SCAN", "starting_structure": "a calculated one from the Alexandria database"}, "values": {"mean_charges_e": {"Ti": 1.35, "Co": -1.01, "In": -0.02}, "mean_basin_volumes_Å3": {"Ti": 9.8, "Co": 15.7, "In": 17.0}}, "ground_state": {"method": "r²SCAN", "program": "our DFT code", "energy_above_hull_meV_per_atom": 17, "magnetic_order": "ferromagnetic"}, "notes_on_the_results": {"notes": ["The remaining notes are on the crystal's structure and ground state.", "The crystal lies 17 meV per atom above another structure of this formula, one built by analogy with a form of Ti₃Co₄Ga, in space group R-3m."]}, "run_times": {"this_property": ["Our DFT code, r²SCAN single point with Bader charges (8 atoms, 768 k-points, spin-polarised): 64 s on 4 vCPUs (AMD EPYC)."]}}